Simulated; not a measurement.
{"formula": "C16H12Cl2OS", "space_group": "P2_1", "property": "electric field gradients and quadrupole couplings", "method": {"name": "r²SCAN+rVV10", "program": "dft", "known_error": "In our tests on 74 crystals, 83 quadrupole couplings of various elements lay typically 10% from the measured ones, and within 25% four times in five, though small ones can be far off."}, "notes": ["The gradients are for atoms at rest. Vzz is the tensor's principal value of largest size. A coupling is the size of eQVzz/h, for the isotope's tabulated quadrupole moment Q (Stone, IAEA, INDC(NDS)-0833, 2021). A site's number counts its element's sites in the structure's order.", "Our tests had no ²H. Where water or a CH₃, NH₃ or NH₄ group turns, a measured coupling is an average, and can be far smaller."], "caution": "Some of these results are doubtful; see the notes after them.", "values": {"sites": {"C1": {"Vzz_1e21_V_per_m2": 2.53, "asymmetry": 0.33}, "C2": {"Vzz_1e21_V_per_m2": 3.2, "asymmetry": 0.19}, "C3": {"Vzz_1e21_V_per_m2": -2.67, "asymmetry": 0.74}, "C4": {"Vzz_1e21_V_per_m2": 2.81, "asymmetry": 0.12}, "C5": {"Vzz_1e21_V_per_m2": 2.31, "asymmetry": 0.28}, "C6": {"Vzz_1e21_V_per_m2": 2.35, "asymmetry": 0.3}, "C7": {"Vzz_1e21_V_per_m2": 4.16, "asymmetry": 0.23}, "C8": {"Vzz_1e21_V_per_m2": 3.02, "asymmetry": 0.12}, "C9": {"Vzz_1e21_V_per_m2": 1.84, "asymmetry": 0.58}, "C10": {"Vzz_1e21_V_per_m2": 4.18, "asymmetry": 0.27}, "C11": {"Vzz_1e21_V_per_m2": 3.42, "asymmetry": 0.15}, "C12": {"Vzz_1e21_V_per_m2": 2.04, "asymmetry": 0.31}, "C13": {"Vzz_1e21_V_per_m2": 1.91, "asymmetry": 0.24}, "C14": {"Vzz_1e21_V_per_m2": -3.61, "asymmetry": 0.56}, "C15": {"Vzz_1e21_V_per_m2": 2.36, "asymmetry": 0.32}, "C16": {"Vzz_1e21_V_per_m2": -3.34, "asymmetry": 0.63}, "H1": {"Vzz_1e21_V_per_m2": 2.87, "asymmetry": 0.06, "isotope": "2H", "quadrupole_coupling_size_MHz": 0.198, "highest_NQR_line_MHz": 0.152}, "H2": {"Vzz_1e21_V_per_m2": 2.81, "asymmetry": 0.09, "isotope": "2H", "quadrupole_coupling_size_MHz": 0.194, "highest_NQR_line_MHz": 0.15}, "H3": {"Vzz_1e21_V_per_m2": 2.8, "asymmetry": 0.03, "isotope": "2H", "quadrupole_coupling_size_MHz": 0.193, "highest_NQR_line_MHz": 0.146}, "H4": {"Vzz_1e21_V_per_m2": 2.72, "asymmetry": 0.04, "isotope": "2H", "quadrupole_coupling_size_MHz": 0.188, "highest_NQR_line_MHz": 0.143}, "H5": {"Vzz_1e21_V_per_m2": 2.79, "asymmetry": 0.04, "isotope": "2H", "quadrupole_coupling_size_MHz": 0.193, "highest_NQR_line_MHz": 0.146}, "H6": {"Vzz_1e21_V_per_m2": 2.64, "asymmetry": 0.04, "isotope": "2H", "quadrupole_coupling_size_MHz": 0.182, "highest_NQR_line_MHz": 0.139}, "H7": {"Vzz_1e21_V_per_m2": 2.86, "asymmetry": 0.09, "isotope": "2H", "quadrupole_coupling_size_MHz": 0.198, "highest_NQR_line_MHz": 0.153}, "H8": {"Vzz_1e21_V_per_m2": 2.86, "asymmetry": 0.07, "isotope": "2H", "quadrupole_coupling_size_MHz": 0.198, "highest_NQR_line_MHz": 0.152}, "H9": {"Vzz_1e21_V_per_m2": 2.89, "asymmetry": 0.09, "isotope": "2H", "quadrupole_coupling_size_MHz": 0.2, "highest_NQR_line_MHz": 0.154}, "H10": {"Vzz_1e21_V_per_m2": 2.89, "asymmetry": 0.06, "isotope": "2H", "quadrupole_coupling_size_MHz": 0.2, "highest_NQR_line_MHz": 0.153}, "H11": {"Vzz_1e21_V_per_m2": 2.86, "asymmetry": 0.08, "isotope": "2H", "quadrupole_coupling_size_MHz": 0.197, "highest_NQR_line_MHz": 0.152}, "H12": {"Vzz_1e21_V_per_m2": 2.89, "asymmetry": 0.06, "isotope": "2H", "quadrupole_coupling_size_MHz": 0.2, "highest_NQR_line_MHz": 0.153}, "O": {"Vzz_1e21_V_per_m2": -16.9, "asymmetry": 0.07, "isotope": "17O", "quadrupole_coupling_size_MHz": 10.4, "highest_NQR_line_MHz": 3.13}, "S": {"Vzz_1e21_V_per_m2": -21.2, "asymmetry": 0.86, "isotope": "33S", "quadrupole_coupling_size_MHz": 35.5, "highest_NQR_line_MHz": 19.8}, "Cl1": {"Vzz_1e21_V_per_m2": 35.1, "asymmetry": 0.13, "Vzz_axis": "towards a neighbouring C", "isotope": "35Cl", "quadrupole_coupling_size_MHz": 69.3, "highest_NQR_line_MHz": 34.8}, "Cl2": {"Vzz_1e21_V_per_m2": 35.3, "asymmetry": 0.13, "Vzz_axis": "towards a neighbouring C", "isotope": "35Cl", "quadrupole_coupling_size_MHz": 69.7, "highest_NQR_line_MHz": 35.0}}}, "structure": {"cell": {"a": 12.859, "b": 3.798, "c": 13.993, "beta": 97.34}, "sites": [["C", "2a", 0.0055, 0, 0.2979], ["C", "2a", 0.0468, 0.0316, 0.3937], ["C", "2a", 0.0648, 0.8349, 0.2337], ["C", "2a", 0.1117, 0.4099, 0.9015], ["C", "2a", 0.1461, 0.8991, 0.4296], ["C", "2a", 0.1655, 0.7065, 0.268], ["C", "2a", 0.1815, 0.9323, 0.5308], ["C", "2a", 0.2051, 0.7363, 0.3637], ["C", "2a", 0.2678, 0.7879, 0.5815], ["C", "2a", 0.2886, 0.8454, 0.6849], ["C", "2a", 0.3845, 0.5797, 0.8306], ["C", "2a", 0.39, 0.7213, 0.7392], ["C", "2a", 0.4203, 0.1439, 0.2321], ["C", "2a", 0.4303, 0.001, 0.1425], ["C", "2a", 0.4723, 0.4648, 0.8895], ["C", "2a", 0.4894, 0.7502, 0.7095], ["H", "2a", 0.0011, 0.1623, 0.4432], ["H", "2a", 0.0716, 0.6065, 0.7259], ["H", "2a", 0.1177, 0.6933, 0.8912], ["H", "2a", 0.1323, 0.0903, 0.5721], ["H", "2a", 0.1426, 0.3422, 0.9754], ["H", "2a", 0.1542, 0.2673, 0.8511], ["H", "2a", 0.2109, 0.578, 0.2178], ["H", "2a", 0.2824, 0.6322, 0.3883], ["H", "2a", 0.3217, 0.6253, 0.5475], ["H", "2a", 0.308, 0.5594, 0.8544], ["H", "2a", 0.3441, 0.1716, 0.2564], ["H", "2a", 0.4655, 0.3503, 0.9592], ["O", "2a", 0.2244, -0.0174, 0.7317], ["S", "2a", 0.0231, 0.7727, 0.1116], ["Cl", "2a", 0.3183, 0.8725, 0.0681], ["Cl", "2a", 0.493, 0.4422, 0.4]], "relaxed_in": "r²SCAN+rVV10", "starting_structure": "a measured one from the Crystallography Open Database"}, "ground_state": {"method": "r²SCAN+rVV10", "program": "dft", "energy_above_hull_meV_per_atom": 204, "magnetic_order": "none"}, "notes_on_the_results": {"notes": ["By Löwdin's projections, Cl1's p orbital along the axis of Vzz holds 1.27 electrons, and the two across it 1.93 each on average; Cl2's p orbital along the axis of Vzz holds 1.27 electrons, and the two across it 1.93 each on average. These counts move charge from anions to cations, so they compare only between sites with like neighbours, and to about 0.03 electron. In our tests such counts followed large changes of a gradient, but not always those of about 10%.", "Where the asymmetry is near 1, Vzz's sign and axis say little.", "The remaining notes are on the crystal's structure and ground state.", "In our tests on crystals of molecules, so narrow a gap in r²SCAN+rVV10 was typically 25 to 40% narrower than HSE06's, which may itself be too narrow."]}, "run_times": {"this_property": ["r²SCAN+rVV10 single point with electric field gradients (64 atoms, 60 k-points): 25 s on 16 vCPUs (AMD EPYC).", "r²SCAN+rVV10 single point (64 atoms, 60 k-points): 40 s on 16 vCPUs (AMD EPYC).", "Together these used 17 vCPU-minutes."]}}